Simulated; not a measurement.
{"material": "amorphous Si₇₉Sr₂₁ oxide", "family": "silicate glasses and oxynitrides", "design": {"base": "Si", "second": "Sr", "second_percent": 21, "third": null, "third_percent": 0, "fourth": null, "fourth_percent": 0, "nitrogen": 0}, "nominal_atomic_percent": {"O": 64.16, "Si": 28.32, "Sr": 7.53}, "method": "One cell of this glass, which learned potentials quenched from the melt and DFT then relaxed. One cell's values scatter about the glass's. Springs kept the hot anions from pairing. So fast a quench leaves more disorder than a real glass has, and the composition may really crystallise or unmix. VASP then calculated the cells in r²SCAN+rVV10 at one k-point, without spin. A cell counts as relaxed if no force is over 0.15 eV/Å. A learned potential proposes how the ions follow a strain or a field, and directions in which it slides are pinned. That can leave one cell's modulus a fifth too high. The moduli are Voigt's averages, an upper bound. Neighbours are counted within 1.32 times the cation's usual distance to its three nearest anions, and their means are over the cations. The mean bond length averages each kind of bond's median. The formation energy is from the elements' crystals and molecules, whose runs had their own cutoff and k-meshes, with no correction. The electrons' responses are plain r²SCAN's. The spectrum is of independent electrons on a finer mesh, with the empty bands raised by HSE06's shift. Tauc's line is fitted where α is 30,000 to 200,000 per cm, and no gap is given where it ends well below the cells' lowest transitions. The index is at 633 nm, from ε∞ in a finite field, with that spectrum's dispersion.", "check_against_measurements": {"summary": "Against measurements on dense films and bulk glasses of oxides and oxynitrides, this method's mean error, and its root-mean-square error in a change, were: density 1% low and 5% (45 cases); Young's modulus 18% low and 21% (29 cases); index 1% high and 3% (34 cases); dielectric constant κ 3% low and 37% (76 cases); Tauc gap 13% low and 23% (31 cases, and 1 with no value). Over amorphous materials of all sorts, they were 1% high and 2% for 50 bond lengths, and 1% high and 13% for 53 coordination numbers. No formation energy or thermal conductivity was compared.", "properties": {"density": {"bar": "met", "least_change_taken_as_resolved": "12%"}, "Young's modulus": {"bar": "missed, with an error in a change of 21% (23% among films), against a bar of 11% and 64% for predicting no change", "least_change_taken_as_resolved": "26%"}, "refractive index": {"bar": "missed, with an error in a change of 4.1% among films, against a bar of 3.5% and 19% for predicting no change", "least_change_taken_as_resolved": "7%"}, "dielectric constant κ": {"bar": "missed, with an error in a change of 37% (45% among films), against a bar of 15% and 90% for predicting no change", "least_change_taken_as_resolved": "57%"}, "Tauc gap": {"bar": "missed, with an error in a change of 23%, against a bar of 9% and 39% for predicting no change", "least_change_taken_as_resolved": "26%"}, "mean bond length": {"bar": "missed, with an error in a change of 2.7% among films, against a bar of 2% and 22% for predicting no change", "least_change_taken_as_resolved": "4%"}, "mean coordination number": {"bar": "missed, with an error in a change of 13% (15% among films), against a bar of 10% and 69% for predicting no change", "least_change_taken_as_resolved": "17%"}}}, "atoms_in_the_cell": {"O": 64, "Si": 28, "Sr": 8}, "density_g_per_cm3": 2.797, "youngs_modulus_gpa": 69.439, "mean_coordination": 4.583, "mean_bond_length_angstrom": 1.95, "formation_energy_ev_per_atom": -3.062, "bulk_modulus_gpa": 42.617, "shear_modulus_gpa": 28.263, "failures": [], "structure_from_the_learned_potential": {"cubic_cell_side_angstrom": 11.496, "positions_angstrom": {"O": [[1.305, 4.794, 6.779], [8.099, 9.711, 4.314], [1.346, 0.548, 4.869], [5.021, 11.196, 0.968], [2.777, 5.497, 1.593], [3.024, 7.367, 10.328], [7.27, 6.432, 7.123], [0.627, 1.644, 7.198], [6.823, 0.057, 2.898], [9.26, 10.604, 6.821], [5.278, 2.073, 2.245], [1.7, 2.909, 9.157], [5.352, 0.957, 7.079], [5.497, 8.1, 10.748], [4.392, 5.513, 5.918], [0.795, 6.827, 0.284], [11.102, 5.587, 5.002], [4.826, 5.666, 11.433], [5.226, 3.434, 7.882], [8.256, 7.758, 11.042], [3.077, 10.713, 3.439], [9.817, 8.066, 7.08], [10.541, 3.311, 8.547], [7.501, 5.351, 0.137], [10.076, 5.646, 11.466], [5.829, 10.603, 5.144], [0.598, 7.997, 9.353], [9.964, 9.55, 2.412], [1.272, 10.455, 9.811], [2.177, 5.016, 4.31], [10.14, 9.795, 9.658], [7.857, 0.74, 5.269], [7.146, 9.97, 10.501], [8.094, 4.024, 7.82], [3.483, 11.046, 6.057], [0.071, 11.245, 0.604], [8.694, 4.896, 4.08], [1.701, 7.836, 2.79], [5.42, 9.936, 7.744], [3.047, 3.517, 11.252], [8.791, 5.975, 9.311], [2.732, 2.938, 2.246], [4.598, 4.069, 3.779], [3.702, 1.645, 4.363], [6.336, 1.301, 9.427], [2.148, 1.046, 11.085], [3.915, 1.627, 9.346], [6.258, 5.404, 9.348], [11.37, 1.173, 9.77], [6.027, 3.327, 11.02], [0.694, 4.223, 0.889], [7.18, 1.222, 0.531], [0.229, 9.819, 7.454], [8.458, 2.589, 10.057], [8.835, 1.555, 7.586], [3.857, 7.782, 1.27], [10.686, 9.489, 4.923], [4.006, 6.68, 3.558], [10.782, 5.827, 2.442], [0.527, 3.07, 4.913], [9.387, 7.41, 3.985], [10.365, 1.099, 5.404], [6.854, 8.831, 1.5], [1.341, 5.584, 9.429]], "Si": [[2.295, 4.034, 1.133], [0.312, 2.259, 8.647], [0.91, 4.626, 5.255], [4.284, 7.19, 11.327], [7.206, 11.049, 4.39], [5.996, 0.74, 1.638], [10.432, 9.419, 6.542], [9.913, 5.867, 3.854], [6.917, 8.688, 11.445], [1.419, 6.909, 10.261], [5.026, 10.934, 6.576], [3.764, 5.343, 4.49], [2.943, 0.212, 4.657], [9.509, 8.998, 3.818], [2.732, 2.29, 10.249], [0.098, 9.542, 9.084], [2.889, 6.938, 2.359], [5.218, 1.947, 8.342], [7.023, 2.097, 10.665], [4.058, 2.655, 3.148], [0.385, 1.626, 5.595], [8.971, 2.847, 8.528], [8.691, 6.207, 10.94], [0.779, 0.198, 10.77], [7.535, 5.5, 8.34], [9.114, 0.633, 6.288], [6.135, 4.922, 10.889], [11.36, 5.648, 0.965]], "Sr": [[11.0, 6.034, 7.808], [4.769, 10.637, 10.081], [9.275, 10.523, 0.332], [7.832, 8.922, 8.26], [0.832, 10.032, 2.714], [3.338, 4.992, 8.039], [6.768, 4.64, 5.44], [4.981, 9.35, 2.851]]}}, "structure_relaxed_by_dft": {"cubic_cell_side_angstrom": 11.424, "positions_angstrom": {"O": [[1.309, 4.734, 6.749], [8.049, 9.647, 4.291], [1.318, 0.529, 4.797], [4.966, 11.108, 0.95], [2.742, 5.464, 1.599], [3.013, 7.288, 10.23], [7.153, 6.398, 7.067], [0.635, 1.636, 7.123], [6.765, 0.046, 2.887], [9.198, 10.528, 6.781], [5.24, 2.061, 2.226], [1.751, 2.9, 9.064], [5.333, 0.904, 7.028], [5.473, 8.049, 10.682], [4.364, 5.537, 5.888], [0.798, 6.795, 0.3], [11.024, 5.565, 4.991], [4.8, 5.644, 0.021], [5.262, 3.42, 7.736], [8.232, 7.76, 11.006], [3.081, 10.634, 3.404], [9.75, 7.993, 7.04], [10.509, 3.329, 8.485], [7.461, 5.343, 0.16], [10.03, 5.618, 11.353], [5.77, 10.492, 5.118], [0.591, 7.936, 9.284], [9.897, 9.475, 2.362], [1.306, 10.383, 9.746], [2.159, 5.023, 4.277], [10.089, 9.769, 9.589], [7.764, 0.74, 5.27], [7.086, 9.952, 10.441], [8.052, 4.013, 7.789], [3.423, 10.951, 6.037], [0.092, 11.201, 0.603], [8.634, 4.803, 4.086], [1.634, 7.78, 2.823], [5.35, 9.807, 7.713], [3.069, 3.516, 11.185], [8.688, 5.992, 9.246], [2.69, 2.901, 2.247], [4.561, 4.052, 3.763], [3.687, 1.632, 4.369], [6.379, 1.32, 9.327], [2.185, 1.043, 11.0], [3.966, 1.652, 9.286], [6.177, 5.363, 9.314], [11.335, 1.183, 9.693], [5.994, 3.296, 10.976], [0.683, 4.169, 0.854], [7.151, 1.192, 0.535], [0.248, 9.755, 7.385], [8.459, 2.609, 10.041], [8.809, 1.547, 7.569], [3.759, 7.784, 1.244], [10.617, 9.404, 4.876], [3.991, 6.671, 3.512], [10.697, 5.745, 2.427], [0.523, 3.057, 4.838], [9.284, 7.337, 3.937], [10.274, 1.099, 5.347], [6.8, 8.787, 1.519], [1.299, 5.507, 9.393]], "Si": [[2.28, 4.0, 1.127], [0.35, 2.271, 8.57], [0.905, 4.603, 5.223], [4.25, 7.158, 11.263], [7.142, 10.97, 4.375], [5.947, 0.719, 1.623], [10.367, 9.344, 6.493], [9.83, 5.8, 3.841], [6.874, 8.669, 11.389], [1.403, 6.849, 10.195], [4.968, 10.814, 6.547], [3.745, 5.344, 4.458], [2.923, 0.194, 4.628], [9.439, 8.922, 3.768], [2.769, 2.292, 10.175], [0.116, 9.486, 9.016], [2.83, 6.912, 2.347], [5.25, 1.944, 8.251], [7.014, 2.087, 10.609], [4.028, 2.633, 3.139], [0.369, 1.616, 5.523], [8.942, 2.849, 8.498], [8.639, 6.206, 10.88], [0.806, 0.206, 10.694], [7.441, 5.477, 8.288], [9.042, 0.63, 6.261], [6.09, 4.894, 10.866], [11.287, 5.597, 0.953]], "Sr": [[10.915, 5.971, 7.763], [4.69, 10.57, 10.019], [9.218, 10.516, 0.32], [7.757, 8.85, 8.218], [0.83, 9.996, 2.688], [3.342, 4.99, 7.991], [6.689, 4.554, 5.427], [4.953, 9.23, 2.894]]}}, "run_times": ["melt and quench on the learned potential PET-MAD-S 1.6 (with VASP's single points, to correct its pressure), 4 runs (98 to 100 atoms): 6,036 to 11,484 s each on 4 vCPUs (AMD EPYC, Intel Xeon).", "r²SCAN+rVV10 relaxation in VASP, 6 runs (98 to 100 atoms): 218 to 682 s each on 16 vCPUs (AMD EPYC, Intel Xeon).", "r²SCAN response to a field in VASP, 4 runs (98 to 100 atoms): 989 to 2,198 s each on 16 vCPUs (AMD EPYC, Intel Xeon).", "r²SCAN response to a field in VASP (again, by damped steps, as the Born charges had missed their sum rule), 2 runs (98 to 100 atoms): 2,318 to 2,405 s each on 16 vCPUs (AMD EPYC).", "r²SCAN+rVV10 force constants in VASP, 4 runs (98 to 100 atoms): 429 to 1,066 s each on 16 vCPUs (AMD EPYC, Intel Xeon).", "r²SCAN+rVV10 elastic constants in VASP, 6 runs (98 to 100 atoms): 647 to 1,234 s each on 16 vCPUs (AMD EPYC, Intel Xeon).", "HSE06 levels in VASP, 4 runs (98 to 100 atoms): 164 to 290 s each on 16 vCPUs (AMD EPYC, Intel Xeon).", "r²SCAN optical spectrum in VASP, 4 runs (98 to 100 atoms): 435 to 725 s each on 16 vCPUs (AMD EPYC).", "melt and quench on the learned potential PET-MAD-S 1.6, 2 runs (100 atoms): 4,538 to 4,678 s each on 4 vCPUs (Intel Xeon)."]}